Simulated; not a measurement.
{"formula": "RbBaScSi3O9", "space_group": "P2_1/c", "property": "point defect", "of": {"defect": "Al on Si's site", "site": ["Si", "4e", 0.2503, 0.7465, 0.816]}, "method": {"name": "HSE06 supercell at one k-point, with the atoms held where r²SCAN left them after a search in PBEsol, and corrected for its size", "program": "VASP 6.6.1, with our DFT code for the band gap and the permittivities, and pydefect 0.10.1 for the correction", "known_error": "Only two deep acceptors' levels were checked, which were 0.06 and 0.13 eV deeper than measured; it binds localised holes less deeply than our study in r²SCAN, by up to 2 eV in the widest gaps."}, "notes": ["Charges from +1 to −1 were calculated, in a supercell of 120 atoms whose images lie 12.4 Å apart. There, at one mean-value k-point, away from Γ, VASP relaxed twelve defect structures with PBEsol, and then, with r²SCAN, the best at each charge that the defect held. A relaxation stops, often at its first step in the second functional, once it is predicted to gain under 4 meV more in the first or 8 meV in the second, and that gain is counted. One that runs out of steps may have up to 50 meV left. The size correction (after Kumagai and Oba) uses a static permittivity of 8.5 to 10.1 by axis. Of three sites it is on the one that is lowest at a charge of −1, by 0.03 and 0.09 eV in PBEsol. Its other charges were started only there, and on another site its levels may differ.", "Only the nearest neighbours are listed, so longer bonds may be left out.", "The remaining notes are on the crystal's structure and ground state.", "The gap in r²SCAN is typically 20 to 30% too narrow, by our tests."], "caution": "Some of these results are doubtful; see the notes after them.", "values": {"host_band_gap_eV": 6.5, "stable_charges": [0, -1], "further_charges_may_be_stable": true, "transition_levels": [{"charges": "0/-1", "above_valence_band_eV": 1.21, "below_conduction_band_eV": 5.3}]}, "structure": {"cell": {"a": 6.97, "b": 10.226, "c": 13.758, "beta": 120.36}, "sites": [["Rb", "4e", 0.1648, 0.0537, 0.4207], ["Ba", "4e", 0.1711, 0.0588, 0.9122], ["Sc", "4e", 0.4777, 0.5039, 0.7343], ["Si", "4e", 0.1155, 0.2482, 0.6229], ["Si", "4e", 0.2503, 0.7465, 0.816], ["Si", "4e", 0.3698, 0.7357, 0.058], ["O", "4e", 0.0092, 0.2478, 0.2067], ["O", "4e", 0.0998, 0.7149, 0.0048], ["O", "4e", 0.1939, 0.1072, 0.1107], ["O", "4e", 0.2408, 0.6297, 0.7364], ["O", "4e", 0.2793, 0.1275, 0.6536], ["O", "4e", 0.3014, 0.6069, 0.295], ["O", "4e", 0.4097, 0.706, 0.9498], ["O", "4e", 0.44, 0.6132, 0.5899], ["O", "4e", 0.4945, 0.1252, 0.352]], "relaxed_in": "r²SCAN", "starting_structure": "a measured one from the Crystallography Open Database"}, "ground_state": {"method": "r²SCAN", "program": "our DFT code", "energy_above_hull_meV_per_atom": 0, "magnetic_order": "none"}, "notes_on_the_results": {"notes": ["VASP then ran HSE06 on two of the defect's structures and on the perfect cell, with the atoms held. Those are the states that were stable in r²SCAN or might become so, and the hybrid hasn't tested any other charge. The valence-band top is the perfect cell's highest level, moved by r²SCAN's step from its k-point to the true top, and the gap of 6.5 eV is HSE06's by our DFT code.", "As the Fermi level rises through the gap, the defect's charge goes from 0 to −1. (0/−1) lies 1.21 eV above the valence-band top and 5.30 eV below the conduction-band bottom. No positive state was found to be stable in the gap (but no starting structure put a second hole into the first one's distortion).", "Counting from the valence-band top, the study from r²SCAN's energies, in the same gap, has (0/−1) at 1.87 eV. That study's energy at a charge of 0 isn't plain r²SCAN's, whose self-interaction tends to spread a carrier. The trapped hole's energy is taken from its orbital, as calculated in the same structure without that carrier.", "At a charge of −1, it has 4 O at 1.71 to 1.79 Å, where Si had 4 O at 1.60 to 1.67 Å. At a charge of 0, with one unpaired electron and 70% of the atoms' spin on one O, it has 4 O at 1.70 to 1.80 Å, where Si had 4 O at 1.60 to 1.67 Å.", "With self-interaction taken out, the study in r²SCAN traps a hole 1.87 eV from the valence-band top, at a charge of 0. Methods can differ by half an eV or more on such a carrier, even on one structure.", "HSE06 often makes so wide a gap too narrow, by a few tenths of an eV or, in the widest, by over 2 eV, so levels may lie further from one edge or both than is given, and one just inside the true gap may be missed."]}, "run_times": {"this_property": ["Our DFT code, r²SCAN single point (60 atoms, 12 k-points): 15 s on 16 vCPUs (Intel Xeon).", "Our DFT code, HSE06 single point with band energies (60 atoms, 8 k-points, bands at 1 k-point): 5.2 min on 32 vCPUs (Intel Xeon).", "Our DFT code, r²SCAN single point with band energies (60 atoms, 36 k-points, bands at 4 k-points): 16 s on 16 vCPUs (AMD EPYC).", "Our DFT code, r²SCAN DFPT Γ-point phonons, permittivity and Born charges with their ground state (60 atoms, 12 k-points, further k-points of its own for the field's response): 4.9 min on 16 vCPUs (Intel Xeon).", "pydefect, finite-size charge corrections, 21 runs: 2 to 3 s each on 4 vCPUs, summing to 48 s.", "Its runs, timed or not, include those on the perfect crystal, and the semilocal search for the defect's structures."]}}